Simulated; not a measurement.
{"formula": "Pd5Au7", "space_group": "C2/m", "property": "relaxed structure and formation energy", "method": {"name": "r²SCAN", "program": "dft", "known_error": "On alloys and other crystals with few anions or none in our tests, it missed measured formation enthalpies by 0.05 eV per atom and volumes by 1.5% on average. Its competing phases and elements may have used any of our builds. Put on one zero, their energies agreed within 0.13 meV per atom in nine of ten, but about one magnetic run in fifty ended in another state."}, "notes": ["A learned potential took the relaxation's first steps, and DFT finished it. No distortion of lower symmetry was looked for, except any that an order of spins or orbitals brings, so the crystal may be unstable against one.", "The values with spin–orbit coupling rest on a further run, with no atom moved. All the others leave it out.", "The hull is built from a list of measured and predicted phases of these elements, in the same method. Most of those were relaxed by a learned potential and then loosely by DFT, which in a few left the potential's cell as it was.", "In our tests the cohesive energies of 22 transition metals missed by 0.4 eV per atom on average, and a compound carries its elements' errors in proportion.", "The states at the Fermi level are averaged over about 0.1 eV.", "A label such as Pd1 counts that element's sites, in the structure's order.", "The formation energy is relative to fcc Pd (ferromagnetic in r²SCAN, unlike the real metal; the moments lower that metal by about 10 meV per Pd atom) and fcc Au.", "Our list of phases has no other structure of this formula, so none was compared."], "structure": {"cell": {"a": 14.673, "b": 2.861, "c": 10.606, "beta": 117.74}, "sites": [["Pd", "2a", 0, 0, 0], ["Pd", "4i", 0.1674, 0, 0.5009], ["Pd", "4i", 0.3064, 0, 0.2524], ["Au", "2d", 0, 0.5, 0.5], ["Au", "4i", 0.0286, 0, 0.7509], ["Au", "4i", 0.3328, 0, 0.9966], ["Au", "4i", 0.3584, 0, 0.7461]], "relaxed_in": "r²SCAN", "before_relaxation": {"source": "a calculated one from the Alexandria database", "space_group": "C2/m", "cell": {"a": 14.861, "b": 2.878, "c": 10.715, "beta": 117.72}, "sites": [["Pd", "2a", 0, 0, 0], ["Pd", "4i", 0.1676, 0, 0.5014], ["Pd", "4i", 0.3065, 0, 0.2527], ["Au", "2d", 0, 0.5, 0.5], ["Au", "4i", 0.0287, 0, 0.7511], ["Au", "4i", 0.3326, 0, 0.9963], ["Au", "4i", 0.3586, 0, 0.7461]]}}, "values": {"formation_energy_eV_per_atom": -0.078, "energy_above_hull_meV_per_atom": 31, "cohesive_energy_eV_per_atom": 3.78, "band_gap_eV": 0.0, "states_at_fermi_level_per_eV_per_atom": 0.36, "unenhanced_sommerfeld_coefficient_mJ_per_K2_per_mol_of_atoms": 0.84, "density_g_per_cm3": 16.11, "volume_Å3_per_atom": 16.42, "magnetic_order": "none", "formation_energy_with_spin_orbit_eV_per_atom": -0.086, "band_gap_with_spin_orbit_eV": 0.0, "states_at_fermi_level_with_spin_orbit_per_eV_per_atom": 0.37, "dimensions_of_bonding": 3, "is_polar": false, "nearest_neighbours_Å": {"Pd–Au": 2.8}, "neighbours": {"Pd1": "10 Au (4 at 2.83, 2 at 2.86 and 4 at 2.90 Å) and 2 Pd at 2.86 Å [cuboctahedron]", "Pd2": "6 Au at 2.80 to 2.87 Å and 6 Pd (2 at 2.82, 2 at 2.85 and 2 at 2.86 Å) [cuboctahedron]", "Pd3": "8 Au at 2.82 to 2.91 Å and 4 Pd (2 at 2.85 and 2 at 2.86 Å) [anticuboctahedron]", "Au1": "6 Pd (2 at 2.83 and 4 at 2.84 Å) and 6 Au (2 at 2.86 and 4 at 2.87 Å) [cuboctahedron]", "Au2": "4 Pd (2 at 2.83, 1 at 2.86 and 1 at 2.87 Å) and 8 Au (4 at 2.86, 2 at 2.87 and 2 at 2.88 Å) [anticuboctahedron]", "Au3": "5 Pd (2 at 2.83, 2 at 2.86 and 1 at 2.91 Å) and 7 Au (3 at 2.85, 2 at 2.86 and 2 at 2.88 Å) [cuboctahedron]", "Au4": "7 Pd at 2.80 to 2.90 Å and 5 Au (1 at 2.85 and 4 at 2.86 Å) [anticuboctahedron]"}, "lowest_mixture_of_other_formulas": [{"formula": "Pd4Au7", "space_group": "P-1", "share_of_atoms": 0.611, "formation_energy_eV_per_atom": -0.107, "structure_is_by_analogy": true}, {"formula": "PdAu", "space_group": "I4_1/amd", "share_of_atoms": 0.389, "formation_energy_eV_per_atom": -0.111, "structure_is_from": "our own calculations"}], "energy_above_that_mixture_meV_per_atom": 31}, "notes_on_the_results": {"notes": ["The relaxed crystal is itself among the listed phases, one from Alexandria.", "No lower state came from starting with parallel spins."]}, "run_times": {"relaxation_and_ground_state": ["The learned potential PET-MAD, first guess at the structure, which DFT may not use (12 atoms): 10 s on 4 vCPUs (Intel Xeon).", "r²SCAN single point, 5 runs (12 atoms): from 18 s (54 k-points, spin-polarised) to 52 s (480 k-points) on 4 vCPUs, summing to 2.6 min.", "r²SCAN relaxation, 2 runs (12 atoms): 37 s (225 k-points, 6 steps) and 73 s (480 k-points, 5 steps) on 4 vCPUs (Intel Xeon 6975P-C).", "r²SCAN single point with band energies (12 atoms, 240 k-points, bands at 314 k-points): 81 s on 4 vCPUs (Intel Xeon 6975P-C).", "r²SCAN single point with density of states (12 atoms, 120 k-points, 960-point k-mesh for the density of states): 41 s on 4 vCPUs (Intel Xeon 6975P-C).", "r²SCAN+SOC single point with density of states (12 atoms, 120 k-points, 960-point k-mesh for the density of states): 5 s on one H100 GPU.", "Together these used 27 vCPU-minutes and 5 s of an H100."]}}